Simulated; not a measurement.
{"formula": "NiPtCuIn", "space_group": "F-43m", "property": "orbital make-up of the electronic states", "method": {"name": "r²SCAN, with Löwdin's projections of the states", "program": "our DFT code", "known_error": "In our tests on 61 crystals, our DFT code and VASP agreed within 0.05 eV on a centre and 1 point on a share nine times in ten, but another choice of orbitals often changes a share by 10 to 60% of itself, and typically moves a centre by 0.1 eV, or by 0.3 for an early metal's d and 0.7 for a metal's p."}, "notes": ["Our DFT code projects the states on free atoms' orbitals, made orthogonal by Löwdin's method, and our own script averages over energy, so counts and shares are approximate.", "A shell's centre is the mean energy of the middle 80% of its filled states, over all its element's atoms, and its marks are the means around their 10% and 90% points. Its count includes its share of the bonds, so a formally empty shell has one too.", "Energies are from the Fermi level, and states are counted down to −12 eV, or −17 for In 5s and In 5p. A shell may have gaps between its marks, so its centre is a mean and needn't be a level. Weight in a distant band can pull a mark far out, and the centre too.", "Densities of states are of both spins, and are converged to about 5%, except beside narrow peaks and in dips. Those at the Fermi level are averaged over about 0.1 eV, so beside a steep edge they take in its tail.", "The rest of the states lies in shells that aren't named, such as most elements' outer s, or in no orbital, as between the atoms. Most metals' empty p shells aren't projected on, so their neighbours' counts and shares take in part of that weight.", "These states are calculated without spin–orbit coupling, which would split In 5p and Pt 5d."], "values": {"filled_shells": {"Ni 3d": {"electrons_per_atom": 8.9, "centre_eV": -1.38, "lower_mark_eV": -3.3, "upper_mark_eV": -0.5}, "Pt 5d": {"electrons_per_atom": 9.1, "centre_eV": -3.31, "lower_mark_eV": -5.1, "upper_mark_eV": -0.9}, "Cu 3d": {"electrons_per_atom": 9.7, "centre_eV": -3.08, "lower_mark_eV": -4.4, "upper_mark_eV": -1.9}, "In 5s": {"electrons_per_atom": 1.2, "centre_eV": -6.87, "lower_mark_eV": -9.1, "upper_mark_eV": -2.0}, "In 5p": {"electrons_per_atom": 2.5, "centre_eV": -4.08, "lower_mark_eV": -7.1, "upper_mark_eV": -1.0}}, "states_at_the_fermi_level_per_eV_per_atom": 0.45, "mean_states_per_eV_per_atom_in_ranges_from_the_fermi_level": {"−1.5 to 0 eV": 1.39, "−0.3 to 0 eV": 0.51, "0 to 0.3 eV": 0.41, "0 to 1.5 eV": 0.33}, "shares_at_the_fermi_level_percent": {"Ni 3d": 40, "Pt 5d": 20, "In 5p": 18, "Cu 3d": 6, "In 5s": 4, "the rest": 13}, "states_at_the_fermi_level_per_eV_per_atom_of_its_element": {"Ni 3d": 0.71, "Pt 5d": 0.35, "Cu 3d": 0.1, "In 5s": 0.069, "In 5p": 0.32}}, "structure": {"cell": {"a": 6.096}, "sites": [["Ni", "4a", 0, 0, 0], ["Pt", "4c", 0.25, 0.25, 0.25], ["Cu", "4b", 0.5, 0.5, 0.5], ["In", "4d", 0.75, 0.75, 0.75]], "relaxed_in": "r²SCAN", "starting_structure": "a calculated one from the Open Quantum Materials Database"}, "ground_state": {"method": "r²SCAN", "program": "our DFT code", "energy_above_hull_meV_per_atom": 119, "magnetic_order": "none"}, "notes_on_the_results": {"notes": ["Within 1.5 eV of the Fermi level the density of states, per eV and atom and averaged over about 0.1 eV, is highest (2.62) at −0.70 eV. It stays above half of that from −1.08 to −0.53 eV. Within 1.5 eV of the Fermi level it is lowest (0.26) at the upper end of that range."]}, "run_times": {"this_property": ["Our DFT code, r²SCAN single point with density of states (4 atoms, 10×10×10 k-mesh, 19×19×19 k-mesh for the density of states): 31 s on 4 vCPUs (Intel Xeon)."]}}